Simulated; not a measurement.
{"formula": "BaCu2P4", "space_group": "Fddd", "property": "Seebeck coefficient against doping and temperature", "of": {"carriers": "electrons"}, "method": {"name": "Boltzmann equation at a constant relaxation time, on r²SCAN's bands with spin–orbit coupling", "program": "The DFT code and BoltzTraP2 26.3.1", "known_error": "In our tests on six undoped semimetals at 300 K, it had the wrong sign in four, and missed the measured coefficients by 9 to 177 μV/K. In later tests with the DFT code on ScAs and WSi₂, whose bands overlap by over 1 eV, it had the right signs, and missed their small coefficients by up to 7 μV/K. Our only test on a doped crystal whose bands overlap by over 0.1 eV in r²SCAN was Cu₃SbSe₄, which is really a semiconductor, and there it missed measured coefficients by up to 340 μV/K. Our checks add no k-points between the lines that a note describes, so a value can occasionally be off by several times what they show, above all where many bands cross near an edge, as in a supercell."}, "notes": ["Each mass is that of one parabolic band with as many electrons and the same conductivity or Seebeck coefficient. Those are of the electrons alone, and count the undoped crystal's own among them.", "The values without an axis are for grains of all orientations side by side.", "While one sign of carrier conducts, the coefficient depends on how the relaxation time changes with energy, and not on its length. The second set of values has scattering in proportion to the density of states, which in doped crystals missed measurements by more, nearly always falling short, and sometimes had the wrong sign. Among undoped semimetals it had the measured sign in CoSi, NbP, NbAs, TaAs and ScAs, but on r²SCAN's bands not in Fe₂VAl.", "Doping only moves the Fermi level in the static crystal's bands, which is crude at 10²¹ per cm³. Phonon drag and polarons are left out, and whether the crystal can be so doped or so heated isn't calculated."], "caution": "Some of these results are doubtful; see the notes after them.", "values": {"net_doping_per_cm3": [1e+18, 1e+19, 1e+20, 1e+21], "seebeck_coefficient_microvolt_per_K": {"300 K": [-1, -1, -4, -15], "600 K": [1, 1, -3, -25], "900 K": [1, 1, -3, -29]}, "seebeck_coefficient_with_scattering_by_density_of_states_microvolt_per_K": {"300 K": [-13, -12, -7, -11], "600 K": [-18, -18, -16, -14], "900 K": [-22, -21, -21, -18]}, "seebeck_coefficient_by_axis_microvolt_per_K": {"a": {"300 K": [2, 2, -2, -20], "600 K": [8, 8, 2, -36], "900 K": [8, 7, 1, -44]}, "b": {"300 K": [-1, -2, -4, -8], "600 K": [5, 4, 1, -11], "900 K": [12, 11, 8, -10]}, "c": {"300 K": [-4, -4, -6, -17], "600 K": [-10, -11, -13, -28], "900 K": [-18, -18, -20, -32]}}, "conductivity_over_relaxation_time_1e18_per_ohm_m_s": {"300 K": [43, 43, 43, 55], "600 K": [46, 46, 46, 56], "900 K": [50, 50, 50, 57]}, "conductivity_over_relaxation_time_by_axis_1e18_per_ohm_m_s": {"a": {"300 K": [37, 37, 37, 50], "600 K": [41, 41, 41, 52], "900 K": [46, 46, 46, 56]}, "b": {"300 K": [48, 48, 49, 58], "600 K": [52, 52, 52, 58], "900 K": [55, 55, 55, 58]}, "c": {"300 K": [42, 42, 43, 58], "600 K": [44, 44, 45, 58], "900 K": [47, 47, 48, 59]}}, "undoped_seebeck_coefficient_microvolt_per_K": {"300 K": -1, "600 K": 1, "900 K": 1}, "undoped_seebeck_coefficient_with_scattering_by_density_of_states_microvolt_per_K": {"300 K": -13, "600 K": -18, "900 K": -22}, "undoped_seebeck_coefficient_by_axis_microvolt_per_K": {"a": {"300 K": 2, "600 K": 8, "900 K": 8}, "b": {"300 K": -1, "600 K": 5, "900 K": 12}, "c": {"300 K": -4, "600 K": -10, "900 K": -17}}, "undoped_conductivity_over_relaxation_time_1e18_per_ohm_m_s": {"300 K": 43, "600 K": 46, "900 K": 50}, "undoped_conductivity_over_relaxation_time_by_axis_1e18_per_ohm_m_s": {"a": {"300 K": 37, "600 K": 41, "900 K": 46}, "b": {"300 K": 48, "600 K": 52, "900 K": 55}, "c": {"300 K": 42, "600 K": 44, "900 K": 47}}, "undoped_carriers_of_each_sign_per_cm3": {"300 K": 3.4e+20, "600 K": 4e+20, "900 K": 4.8e+20}, "fermi_level_above_the_conduction_band_bottom_eV": {"300 K": [0.29, 0.29, 0.31, 0.47], "600 K": [0.29, 0.3, 0.31, 0.47], "900 K": [0.3, 0.3, 0.32, 0.47]}, "conductivity_mass_in_electron_masses": {"300 K": [0.44, 0.44, 0.45, 0.6], "600 K": [0.47, 0.47, 0.49, 0.62], "900 K": [0.52, 0.52, 0.53, 0.65]}, "seebeck_mass_in_electron_masses": {"300 K": [0.66, 0.66, 0.68, 0.88], "600 K": [0.7, 0.71, 0.72, 0.82], "900 K": [0.74, 0.74, 0.75, 0.78]}, "highest_power_factor_over_relaxation_time_1e10_W_per_m_K2_s": {"300 K": 1.2, "600 K": null, "900 K": null}, "doping_at_that_power_factor_per_cm3": {"300 K": 1e+21, "600 K": null, "900 K": null}, "seebeck_coefficient_at_that_power_factor_microvolt_per_K": {"300 K": -15, "600 K": null, "900 K": null}, "overlap_of_these_bands_eV": 0.6}, "structure": {"origin_choice": 2, "cell": {"a": 5.436, "b": 10.204, "c": 18.948}, "sites": [["Ba", "8a", 0.125, 0.125, 0.125], ["Cu", "16g", 0.125, 0.125, 0.5033], ["P", "32h", 0.0578, 0.3154, 0.5707]], "relaxed_in": "r²SCAN", "starting_structure": "a calculated one from the Materials Project"}, "ground_state": {"method": "r²SCAN", "program": "dft", "energy_above_hull_meV_per_atom": 0, "magnetic_order": "none"}, "notes_on_the_results": {"notes": ["The undoped crystal's own electrons and holes change the coefficient by 10 μV/K or more up to 10²¹ per cm³ at 300 K, up to 10²¹ at 600 K and up to 10²¹ at 900 K, and the second set's often at heavier doping and lower temperature too. Those values, of which some even have their sign reversed, hang on the overlap, and on giving electrons and holes the same relaxation time. r²SCAN can close a real gap. HSE06 gives these bands no gap.", "The bands have an overlap of 0.60 eV, against an overlap of 0.59 eV without spin–orbit coupling. A narrow gap or an overlap can change much with the method, and these results with it.", "Within 0.3 eV of their bottom, the conduction bands have minima at a point near k = (0, 0.67, 0) (2 valleys). Here k is in the reciprocal axes of the conventional cell. Valleys with a barrier of under 15 meV between them count as one. Where two bands cross, the interpolation can make the crossing look like a valley.", "The sums count the calculated bands' states within 1.2 eV of the band edges, with BoltzTraP2's limit on the Fermi function's argument (fd._FD_XMAX) set to 60. For the second set, our script finds the mean squared velocity at each energy in bins of 0.005 meV, on up to eight randomly shifted k-meshes.", "BoltzTraP2 interpolated the bands from 2,000 k-points that symmetry leaves distinct, and misses further points near the edges by about 1 meV. The crystal's lattice planes lie up to 9.5 Å apart, so each k-point near a band edge was put on a line of 16 across the zone, at right angles to those planes. As a check, the sums were repeated with lines of half as many, and with a Fourier series that is smoother from one line to the next, and on a coarser mesh of the interpolated bands, each time with other random shifts. That changes the given tables of Seebeck coefficients and conductivities by 5% or less, with a coefficient's size taken as at least 86 μV/K and at most 500. Any that it changes by over 5%, or doesn't give, is null, as is an axis's coefficient wherever its conductivity is. So is any mass or power factor that rests on one, or itself changes by over 10%, or whose best doping isn't settled.", "If the real crystal has a gap, even HSE06 may leave it too narrow or closed, since the structure was relaxed without one, which can move the bonds that set it.", "The undoped values hang on the overlap, and the coefficient above all on the assumption that electrons and holes have the same relaxation time. At 600 and 900 K the two sets disagree even in its sign, so the bands alone don't settle it.", "The highest power factor is sought among the dopings of 10¹⁷ to 10²¹ per cm³ that give the coefficient the carriers' own sign, and leave the Fermi level within 0.5 eV of the overlap. At 300 K it is still rising at one of those limits. At 300 K its coefficient is under 100 μV/K in size, so the carriers' own conduction of heat would leave a poor thermoelectric."]}, "run_times": {"this_property": ["r²SCAN+SOC single point with band energies, 10 runs (14 atoms, 240 k-points): from 39 s (bands at 42 k-points) to 7.1 min (bands at 213 k-points) on 16 vCPUs, summing to 31 min.", "BoltzTraP2, band interpolation and Boltzmann transport, 4 runs (14 atoms, 9 bands): from 48 s to 88 s (both of those: 2,000 irreducible k-points) on 4 vCPUs (AMD EPYC), summing to 4.2 min.", "BoltzTraP2, band interpolation and search for valleys (14 atoms, 9 bands, 726 irreducible k-points): 15 s on 4 vCPUs (AMD EPYC).", "Together these used 8.5 vCPU-hours."]}}